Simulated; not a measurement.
{"formula": "BaHf(PO4)2", "space_group": "C2/m", "property": "point defect", "of": {"defect": "O vacancy", "site": ["O", "4i", 0.313, 0, 0.8991]}, "method": {"name": "r²SCAN supercell at one k-point, searched from several starting structures in PBEsol, corrected for its size, and set against HSE06's band edges", "program": "VASP 6.6.1, with our DFT code for the band edges and the permittivity, and pydefect 0.10.1 for the correction", "known_error": "Seven anion vacancies' levels were 0.6 eV from measured ones on average; formation energies were 0.5 eV off for Schottky and Frenkel pairs, nearly all in halides, and a like calculation of neutral oxygen vacancies was 0.8 eV off."}, "notes": ["The remaining notes are on the crystal's structure and ground state.", "The gap in r²SCAN is typically 20 to 30% too narrow, by our tests."], "caution": "Some of these results are doubtful; see the notes after them.", "values": {"host_band_gap_eV": 6.82, "stable_charges": null, "transition_levels": [{"charges": "+2/0", "above_valence_band_eV": null, "below_conduction_band_eV": null}], "formation_energy_with_fermi_level_at_valence_band_top_eV": {"+2": -4.76, "+1": -1.71, "0": null}, "formation_energy_with_fermi_level_in_mid_gap_eV": null, "growth_for_these_energies": {"favours_the_defect": "most", "chemical_potentials_from_elements_at_0_K_eV": {"O": -3.65}, "in_equilibrium_with": ["elemental P", "solid Ba₃(PO₄)₂ from the Materials Project", "solid HfO₂ from the Materials Project"]}, "opposite_growth": {"chemical_potentials_from_elements_at_0_K_eV": {"O": -1.1}, "in_equilibrium_with": ["O₂ gas at 1000 K and 1 bar"], "adds_to_formation_energy_eV": 2.55}}, "structure": {"cell": {"a": 8.546, "b": 5.313, "c": 7.892, "beta": 93.46}, "sites": [["Ba", "2a", 0, 0, 0], ["Hf", "2c", 0, 0, 0.5], ["P", "4i", 0.3636, 0, 0.719], ["O", "4i", 0.2282, 0, 0.5828], ["O", "4i", 0.313, 0, 0.8991], ["O", "8j", 0.0349, 0.2637, 0.3111]], "relaxed_in": "r²SCAN", "starting_structure": "a calculated one from the Materials Project"}, "ground_state": {"method": "r²SCAN", "program": "our DFT code", "energy_above_hull_meV_per_atom": 0, "magnetic_order": "none"}, "notes_on_the_results": {"notes": ["Charges from +2 to 0 were calculated, in a supercell of 48 atoms whose images lie 9.5 Å apart. There, at one mean-value k-point, away from Γ, VASP relaxed about 14 defect structures with PBEsol, and then, with r²SCAN, the best at each charge that the defect held. A relaxation stops, often at its first step in the second functional, once it is predicted to gain under 4 meV more in the first or 8 meV in the second, and that gain is counted. One that runs out of steps may have up to 50 meV left. The size correction (after Kumagai and Oba) uses a static permittivity of 8.1 to 17.8 by axis. Of the two sites on which it settled, it is on the one that is lowest at a charge of +2, by 0.63 eV in PBEsol. Its other charges were started only there, and on another site its levels may differ.", "Aligned by the mean electrostatic potential, HSE06's valence-band top lies 0.81 eV below r²SCAN's, and its conduction-band bottom 0.43 eV above r²SCAN's, whose gap is 5.58 eV with the supercell's settings. These values leave out spin–orbit coupling, which narrows the ground state's gap by 0.02 eV. Unless it is said below, a deep level stays put while those edges move, so its depth changes by that edge's shift.", "At a charge of +2, one P atom nearby moves 1.1 Å away from the site, and then has 4 O at 1.48 to 1.66 Å. At a charge of 0, its nearest P (at first 1.51 Å away) moves about 0.1 Å inwards.", "At a charge of +2 the defect can capture an electron from the conduction-band bottom, which frees 3.77 eV. Its luminescence isn't settled, since the defect has no clear centre, which the size correction needs for a change of charge with the atoms held, so these numbers are only for information. The atoms then move, and give 3.48 eV to phonons, so the emission peaks at 0.29 eV. Of that relaxation, 0.71 eV is the correction for the cell's size, mostly for the ions' polarisation beyond it. The motion and its forces are only those within the cell. By the forces that set off that motion, the phonons' mean energy is 17 meV, and so the Huang–Rhys factor is 208. That makes the band 0.57 eV wide at half its height in the cold, and 1.02 eV at 300 K. The two states' parabolas cross 0.01 eV up, which is the classical barrier to capture without light. Any error in HSE06's gap passes into these energies. This capture is at the level (+2/+1), 3.06 eV above the valence-band top and 3.77 eV below the conduction-band bottom. That isn't among the levels above, since the state at a charge of +1 misses being stable by 0.17 eV where it comes nearest. In that state, with one unpaired electron and 91% of the atoms' spin on one P and three O, its nearest P (at first 1.51 Å away) moves about 0.15 Å outwards. Stiff modes rule the phonons' mean energy, so the Huang–Rhys factor is a lower bound. By these energies so much of what the capture frees goes to phonons that it would hardly give light, so its peak and width are only for information. The electron is taken from its band's edge, though by this method it first traps itself in this crystal, by 0.84 eV, which would lower the zero-phonon line by as much. In our tests in GaN, this method's emission peaks were 0.15 to 0.9 eV too low.", "At a charge of +2, +1 and 0 at least one starting structure didn't settle, or rearranged the whole cell, and is left out. It didn't settle on every site, so a lower one may have been missed. No run was made at a negative charge, since the search stops where PBEsol shows no level of the defect's own for more electrons, so such a state isn't ruled out.", "Where this defect's charge is +2, an atom has left its site, or a carrier lies some way off, so the defect has no clear centre. The size correction's point charge is then put at whichever of several places, among the defect's parts, makes the correction largest. One point charge describes so extended a defect only roughly, so that energy and its levels are less sure.", "O₂ is taken as no richer than at 1000 K and 1 bar, and all else is at 0 K. With the Fermi level near enough to the valence-band top its energy is below zero, so it would form until it had pushed the Fermi level back.", "Only the nearest neighbours are listed, so longer bonds may be left out. HSE06 often makes so wide a gap too narrow, by a few tenths of an eV or, in the widest, by over 2 eV, so levels may lie further from one edge or both than is given, and one just inside the true gap may be missed. The edges' error also passes into the formation energies of charged states, and of those with a shallow or localised carrier.", "At +2 the search also started with the cation that has lost its O bonded to another anion nearby. The sites were compared without such starts, which only the reported one had. Where that left a charge with several likely forms, r²SCAN relaxed each, and chose among them. A lower form that none of the starts leads to isn't ruled out.", "At some charges this defect may have a lower structure than the one that is described here, on this site or another. So the values that this is likeliest to change aren't given, and the others are for the structures that were found."]}, "run_times": {"this_property": ["Our DFT code, r²SCAN single point (12 atoms, 48 k-points): 9 s on 4 vCPUs (AMD EPYC).", "Our DFT code, HSE06 single point with band energies (12 atoms, 30 k-points, bands at 3 k-points): 56 s on 16 vCPUs (AMD EPYC).", "Our DFT code, r²SCAN single point with band energies (12 atoms, 108 k-points, bands at 4 k-points): 10 s on 4 vCPUs (AMD EPYC).", "Our DFT code, r²SCAN DFPT Γ-point phonons, permittivity and Born charges with their ground state (12 atoms, 48 k-points, further k-points of its own for the field's response): 26 s on 16 vCPUs (AMD EPYC).", "pydefect, finite-size charge corrections, 17 runs: 2 to 4 s each on 4 vCPUs, summing to 48 s.", "Its runs, timed or not, include those on the perfect crystal, and any on an element, but not those behind its hull of competing phases."]}}